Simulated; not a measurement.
{"reaction": "ReCp(CO)2(CNMe) → ReCp(CO)2 + CNMe", "what": "Loss of CNMe from dicarbonyl(cyclopentadienyl)(methyl isocyanide)rhenium as a neutral molecule, in the gas", "ligands": {"Cp": "cyclopentadienyl", "CO": "carbonyl", "CNMe": "methyl isocyanide"}, "about": "Each species is calculated as one uncharged molecule in vacuum, in its lowest form found, whatever its form in a real solid, liquid or vapour. Molecules are chosen to fill series, and some have never been made.", "series": ["Loss of L from ReCp(CO)2L as a neutral molecule, in the gas"], "method": {"program": "Our DFT code, in Gaussian basis sets, with all electrons and scalar relativity (X2C).", "structures": "Shapes, conformers and spins were searched with the learned potential OrbMol-v2. The lowest few of each spin were then relaxed in PBE0-D3(BJ), which also gave the harmonic vibrations. That used x2c-TZVPPall on C and H, and the energies' basis on other atoms.", "energies": "Single points on those structures, each with a search for lower electronic states, in x2c-TZVPPall (quadruple zeta from K on) with added diffuse functions, and with no counterpoise correction. Open shells are unrestricted, and so is a singlet where that lowers it. Each species has the spin that is lowest in ωB97M-V, which is the main method. ωB97M(2) is a double hybrid. Its second-order term can fail badly for a partly filled d shell, above all in the first row.", "CCSD(T)": "On restricted Hartree–Fock orbitals, in x2c-TZVPPall, plus MP2's change on going to x2c-QZVPPall with added diffuse functions. Hf to Hg instead have cc-pwCVTZ-PP and cc-pwCVQZ-PP, with core potentials. The valence is correlated, with any shells just under it, and the rest is frozen. It isn't extrapolated to a complete basis.", "ωB97M-V in PySCF": "A repeat in a second code, PySCF, on the same structures, in def2-TZVPPD, which has core potentials beyond Kr and otherwise no relativity.", "thermal_terms": "An ideal gas at 1 bar, of rigid rotors with PBE0-D3(BJ)'s unscaled harmonic vibrations. The entropy of modes under about 100 cm⁻¹ is damped by Grimme's formula. Only one conformer counts, so entropies and free energies of floppy molecules are rough. All the methods share these terms, and the spin–orbit shift.", "charges_and_bond_orders": "Intrinsic charges and spin populations come from our DFT code's own form of intrinsic atomic orbitals, and bond orders are Wiberg–Mayer indices in similar orbitals.", "spin_orbit_coupling": "Its shift is that of self-consistent two-component PBE0, in a triple-zeta basis with spin–orbit core potentials on heavy atoms. A light degenerate radical has its first-order lowering instead, and a free F, Cl or Br atom has its hydride's shift plus that lowering (an atom's from our DFT code's built-in PBE atom)."}, "check_against_measurements": "This reaction counts as unchecked, as the check had too few cases like it. On 25 measured binding enthalpies of neutral ligands (mostly CO on transition metals, and amines and ethers on group 13), ωB97M-V is off by a mean of 13 kJ/mol (12%), and misses the marks that were set beforehand.", "check_of_the_search": "Of 139 random reactions that were searched again, with 2.5 times the effort and other random starts, 0 of 263 species and 2 of 32 saddles came out over 4 kJ/mol lower. The largest fall in a barrier was 41 kJ/mol (13%). The reaction enthalpies moved by a mean of 0.1 kJ/mol (0.04%). That leaves out 1 whose repeat hadn't ended.", "products_less_reactants": {"enthalpy_at_298_K_kJ_per_mol": {"ωB97M-V": 272.7, "PBE0-D3(BJ)": 298.6, "r²SCAN-D4": 300.7, "ωB97M(2)": 289.8, "CCSD(T)": 278.1, "ωB97M-V in PySCF": 266.1}, "agreement": "The 6 values agree on its sign. They span 35 kJ/mol, or 13% of ωB97M-V's.", "its_parts_kJ_per_mol": {"ωB97M-V electronic energy": 285.3, "spin–orbit shift": -4.8, "PBE0-D3(BJ) zero-point energy": -7.2, "heating to 298 K": -0.6}, "PBE0-D3(BJ)_entropy_at_298_K_J_per_mol_K": 139, "ωB97M-V_Gibbs_energy_at_1_bar_kJ_per_mol": {"298 K": 231, "500 K": 200, "700 K": 168}, "D3(BJ)_dispersion's_part_of_PBE0's_value_kJ_per_mol": 11.8}, "the_broken_bond_in_PBE0-D3(BJ)": {"ligand": "CNMe", "distances_Å": {"Re–C": 1.951}, "bond_order": 0.98, "relaxed_force_constant_N_per_m": 333, "ligand's_intrinsic_charge_e": 0.04, "ligand's_Bader_charge_e": -0.14, "electronic_energy_to_part_the_unrelaxed_fragments_kJ_per_mol": 325, "their_relaxation_afterwards_kJ_per_mol": {"the rest": -12, "the ligand": -1}}, "ceilings_on_the_rate": {"method": "A rough ceiling, as no path was searched: the equilibrium constant, times the rate at which the two products would rejoin if every collision of hard spheres 5 Å across did so, and at most kT/h. A barrier to rejoining, a change of spin or the need to line up makes the real rate lower, perhaps by powers of ten. It's the forward rate alone, in the high-pressure limit, so a small molecule at a reactor's pressure can be far slower, and a surface far faster. The rates aren't checked against measurements, and an error of 10 kJ/mol changes one 8-fold at 300 °C. The methods share their entropies, whose error can be tenfold too, and isn't in the spread.", "200 °C": {"log10_of_the_rate_per_s": {"ωB97M-V": -12.7, "PBE0-D3(BJ)": -15.6, "r²SCAN-D4": -15.8, "ωB97M(2)": -14.6, "CCSD(T)": -13.3}, "spread_across_methods_in_powers_of_ten": 3.1, "in_ωB97M-V": {"set_by": "the products' parting", "ΔH_kJ_per_mol": 271, "log10_of_the_prefactor_of_exp(−ΔH/RT)_per_s": 17.2}}, "300 °C": {"log10_of_the_rate_per_s": {"ωB97M-V": -7.4, "PBE0-D3(BJ)": -9.7, "r²SCAN-D4": -9.9, "ωB97M(2)": -8.9, "CCSD(T)": -7.9}, "spread_across_methods_in_powers_of_ten": 2.5, "in_ωB97M-V": {"set_by": "the products' parting", "ΔH_kJ_per_mol": 269, "log10_of_the_prefactor_of_exp(−ΔH/RT)_per_s": 17.2}}, "400 °C": {"log10_of_the_rate_per_s": {"ωB97M-V": -3.7, "PBE0-D3(BJ)": -5.7, "r²SCAN-D4": -5.8, "ωB97M(2)": -5.0, "CCSD(T)": -4.1}, "spread_across_methods_in_powers_of_ten": 2.2, "in_ωB97M-V": {"set_by": "the products' parting", "ΔH_kJ_per_mol": 268, "log10_of_the_prefactor_of_exp(−ΔH/RT)_per_s": 17.1}}}, "species": [{"species": "ReCp(CO)2(CNMe)", "name": "dicarbonyl(cyclopentadienyl)(methyl isocyanide)rhenium", "formula": "C9H8NO2Re", "spin": "singlet", "spins_tried": ["singlet", "triplet", "quintet"], "starts_relaxed": {"by the learned potential": 46, "by DFT, until clearly higher": 6}, "in_PBE0-D3(BJ)": {"bonds_to_the_centre": [{"ligand": "Cp", "count": 1, "binds": "by 5 of its 5 possible donor atoms", "distances_Å": {"Re–C": [2.287, 2.295, 2.304, 2.309, 2.31]}, "sum_of_those_bonds'_orders": 1.21, "ligand's_intrinsic_charge_e": -0.32}, {"ligand": "CO", "count": 2, "distances_Å": {"Re–C": 1.898}, "bond_order": 1.2, "relaxed_force_constant_N_per_m": 406, "ligand's_intrinsic_charge_e": -0.14}, {"ligand": "CNMe", "count": 1, "distances_Å": {"Re–C": 1.951}, "bond_order": 0.98, "relaxed_force_constant_N_per_m": 333, "ligand's_intrinsic_charge_e": 0.04}], "angles_degrees": {"C–Re–C": [89], "C–Re–Cp": [125, 126]}, "centre's_charge_e": {"intrinsic": 0.57, "Bader": 1.21}, "dipole_moment_D": 4.82, "highest_filled_level_eV": -5.91, "orbital_gap_eV": 5.54, "zero_point_energy_kJ_per_mol": 393.6, "entropy_at_298_K_J_per_mol_K": 505, "strongest_harmonic_infrared_bands_[cm⁻¹,km/mol]": [[1450, 81], [2014, 1224], [2061, 1125], [2246, 1357], [3044, 68]], "atoms_Å": "Re 0.000 0.000 0.000; C 0.978 1.361 1.581; C -0.093 2.085 0.988; C -1.296 1.379 1.284; C -0.969 0.245 2.066; C 0.447 0.235 2.254; H 2.022 1.628 1.531; H -0.012 3.007 0.436; H -2.288 1.670 0.979; H -1.667 -0.473 2.465; H 1.009 -0.493 2.816; C -1.090 0.116 -1.549; O -1.782 0.224 -2.465; C -0.077 -1.893 -0.119; O -0.136 -3.044 -0.137; C 1.574 -0.009 -1.153; N 2.542 0.016 -1.812; C 3.613 0.018 -2.718; H 4.340 -0.752 -2.452; H 3.250 -0.179 -3.729; H 4.114 0.987 -2.712"}}, {"species": "ReCp(CO)2", "name": "dicarbonyl(cyclopentadienyl)rhenium", "formula": "C7H5O2Re", "spin": "singlet", "spins_tried": ["singlet", "triplet", "quintet"], "electronic_energies_of_other_low_spins_over_this_one_kJ_per_mol": {"triplet": {"ωB97M-V": 24.9, "PBE0-D3(BJ)": 25.3, "r²SCAN-D4": 21.1, "ωB97M(2)": 41.5}}, "starts_relaxed": {"by the learned potential": 58, "by DFT, until clearly higher": 3}, "in_PBE0-D3(BJ)": {"bonds_to_the_centre": [{"ligand": "Cp", "count": 1, "binds": "by 5 of its 5 possible donor atoms", "distances_Å": {"Re–C": [2.175, 2.175, 2.283, 2.284, 2.301]}, "sum_of_those_bonds'_orders": 1.75, "ligand's_intrinsic_charge_e": -0.24}, {"ligand": "CO", "count": 2, "distances_Å": {"Re–C": 1.898}, "bond_order": 1.25, "relaxed_force_constant_N_per_m": 385, "ligand's_intrinsic_charge_e": -0.16}], "angles_degrees": {"C–Re–C": [91], "C–Re–Cp": [124]}, "centre's_charge_e": {"intrinsic": 0.55, "Bader": 1.07}, "dipole_moment_D": 4.25, "highest_filled_level_eV": -6.11, "orbital_gap_eV": 3.31, "zero_point_energy_kJ_per_mol": 267.4, "entropy_at_298_K_J_per_mol_K": 398, "strongest_harmonic_infrared_bands_[cm⁻¹,km/mol]": [[532, 24], [623, 38], [818, 29], [2007, 1352], [2065, 1058]], "atoms_Å": "Re 0.000 0.000 0.000; C 1.461 1.336 -0.900; C 1.381 1.757 0.468; C 1.803 0.665 1.265; C 2.205 -0.408 0.432; C 1.969 -0.001 -0.923; H 1.239 1.939 -1.766; H 1.062 2.723 0.824; H 1.810 0.649 2.345; H 2.612 -1.351 0.756; H 2.194 -0.573 -1.808; C -1.444 0.913 -0.826; O -2.233 1.532 -1.396; C -0.480 -1.622 -0.862; O -0.664 -2.595 -1.454"}}, {"species": "CNMe", "name": "methyl isocyanide", "formula": "C2H3N", "smiles": "[C-]#[N+]C", "spin": "singlet"}], "run_times": ["search over shapes, conformers and spins, with the learned potential OrbMol-v2, 3 runs (6 to 21 atoms): 15 to 241 s each on 4 vCPUs (AMD EPYC).", "PBE0-D3(BJ) relaxations and vibrations, in our DFT code (21 atoms): 1,322 s on 16 vCPUs (AMD EPYC).", "single points in four functionals, with PBE0's charges and bond orders, in our DFT code (21 atoms): 208 s on 16 vCPUs (AMD EPYC).", "PBE0-D3(BJ) relaxations and vibrations, in our DFT code (15 atoms): 1,970 s on 8 vCPUs (AMD EPYC).", "single points in four functionals, with PBE0's charges and bond orders, in our DFT code, 2 runs (15 atoms): 318 to 714 s each on 8 vCPUs (AMD EPYC).", "PBE0-D3(BJ) relaxations and vibrations, in our DFT code (6 atoms): 20 s on 4 vCPUs (AMD EPYC).", "single points in four functionals, with PBE0's charges and bond orders, in our DFT code (6 atoms): 32 s on 4 vCPUs (AMD EPYC).", "PBE0 single points without and with spin–orbit coupling, in our DFT code, 2 runs (15 to 21 atoms): 28 to 36 s each on 8 vCPUs (AMD EPYC).", "CCSD(T) in a triple-zeta basis, and MP2 in a quadruple-zeta one, in our DFT code (21 atoms): 44 s on one H200.", "CCSD(T) in a triple-zeta basis, and MP2 in a quadruple-zeta one, in our DFT code (15 atoms): 425 s on 32 vCPUs (AMD EPYC).", "PBE0 single points without and with spin–orbit coupling, in our DFT code (6 atoms): 3 s on 4 vCPUs (AMD EPYC).", "CCSD(T) in a triple-zeta basis, and MP2 in a quadruple-zeta one, in our DFT code (6 atoms): 10 s on 4 vCPUs (AMD EPYC).", "PBE0-D3(BJ) single points of the two unrelaxed fragments, in our DFT code (15 atoms): 76 s on 8 vCPUs (AMD EPYC)."]}